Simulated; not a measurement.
{"formula": "YNb2Ga4", "space_group": "I4/mmm", "property": "optical response and colour of a metal", "method": {"name": "r²SCAN", "program": "dft", "known_error": "In our tests on 21 metals, its reflectance near 633 nm missed the measured one by 4 percentage points in the median, but by 19 to 28 in copper, TiN and AuAl₂, and in an earlier test by 38 in VN."}, "notes": ["The spectrum is that of independent particles, without local fields or spin–orbit coupling. The free electrons' damping isn't calculated, but taken as 0.1 eV. The transitions between bands are smeared by 0.1 eV, and their lifetimes, which would smooth peaks and dips, are left out.", "A reflectance is a flat surface's at normal incidence, and the colour is that of its mirror reflection in daylight. They and ε are means over polarisations. The film is free-standing and has that mean ε, and the sunlight is AM1.5G. The sphere is far smaller than the wavelength, and a value for a range is a mean over photon energy. The dip is the lowest clear local minimum from 390 to 750 nm, and its place is only rough.", "The lowest plasmon is taken as the first energy at which ε₁ rises through zero with an ε₂ under 2, or under 5 if that zero is sharp. The strongest peak of energy loss can lie far higher. Over 8 eV ε₁ often grazes zero, so the plasmon can be many eV wide, and another zero could have counted. Its energy hasn't been tested against measurement."], "structure": {"cell": {"a": 6.722, "c": 5.562}, "sites": [["Y", "2a", 0, 0, 0], ["Nb", "4d", 0, 0.5, 0.25], ["Ga", "8h", 0.3053, 0.3053, 0]], "relaxed_in": "r²SCAN", "starting_structure": "a calculated one, made by putting other elements into a structure from the Materials Project or the Crystallography Open Database and relaxing it with the learned potential PET-OMat"}, "values": {"unscreened_plasma_energy_of_free_electrons_eV": 3.61, "least_unscreened_plasma_energy_over_polarisations_eV": 3.38, "polarisation_of_plasmon_and_onset": "along c", "lowest_plasmon_eV": 16.28, "interband_onset_eV": null, "reflectance_percent": {"450 nm": 47, "550 nm": 48, "633 nm": 46, "650 nm": 46}, "permittivity_at_633_nm": {"ε1": 8.2, "ε2": 17}, "dip_in_reflectance": {"wavelength_nm": 660, "reflectance_percent": 46}, "interband_ε2": {"0.5 eV": 33, "0.75 eV": 38, "1 eV": 30, "1.25 eV": 24, "1.5 eV": 17, "2 eV": 17, "3 eV": 19, "5 eV": 12}, "colour_CIELAB": {"L*": 74, "a*": -1, "b*": 0, "C*": 1}, "sunlight_absorbed_by_an_opaque_piece_percent": 48, "daylight_through_a_10_nm_film_percent": 24, "width_of_hyperbolic_range_eV": 0.0, "absorption_of_a_small_sphere_in_water_um2_per_um3": {"400 to 700 nm": 11, "700 to 1350 nm": 6.2}, "mean_interband_ε2_from_800_to_2500_nm": 29}, "ground_state": {"method": "r²SCAN", "program": "dft", "energy_above_hull_meV_per_atom": 26, "magnetic_order": "none"}, "notes_on_the_results": {"notes": ["The free electrons' plasma energy is 3.61 eV (3.4 across c and 4.0 along c). The plasmon is given for light polarised along c, where the crystal conducts best. That polarisation's ε₁ first rises through zero at 1.48 eV, but with an ε₂ of 19 that is too damped to count as a plasmon. The lowest zero that is sharp, or has little loss, is the plasmon at 16.28 eV.", "Up to 8 eV, the mean ε₂ of the transitions between bands has a local peak of 16 at 4.2 eV. For light polarised along c, the ε₂ of the transitions between bands is already over 1 at 0.3 eV, the lowest energy that is looked at, so no onset is given. A clear window, in which it stays under 1 just above the plasmon, is looked for only where the plasmon lies under 5 eV.", "Between 0.5 and 5 eV, a small sphere of it in water absorbs with its most prominent peak at 3.88 eV, where its cross-section for each volume is 32 μm² per μm³ and ε is 0.22 + 10i for the polarisation that absorbs most. By 5 eV that cross-section has risen further, to 42. The sphere's plasmon needs ε₁ near −3.5 and a small ε₂.", "From 4.26 eV to 5.14 eV, ε₁ is negative for one polarisation and positive for another, and that is the widest of several such stretches. But to count as hyperbolic it has to be larger in size than ε₂ in both, and no such range is 0.05 eV wide. Within that stretch it comes nearest at 4.64 eV, where ε is 2.3 + 11i across c and −7.2 + 13i along c."]}, "run_times": {"this_property": ["r²SCAN single point with independent-particle optics (7 atoms, 8×8×8 k-mesh, 53 empty bands, k·p interpolation between the k-points): 9.6 min on 4 vCPUs (AMD EPYC)."]}}